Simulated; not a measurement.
{"formula": "YScGa4", "space_group": "Immm", "property": "relaxed structure and formation energy", "method": {"name": "r²SCAN", "program": "dft", "known_error": "On alloys and other crystals with few anions or none in our tests, it missed measured formation enthalpies by 0.05 eV per atom and volumes by 1.5% on average. Its competing phases and elements may have used any of our builds. Put on one zero, their energies agreed within 0.13 meV per atom in nine of ten, but about one magnetic run in fifty ended in another state."}, "notes": ["The hull is built from a list of measured and predicted phases of these elements, in the same method. Most of those were relaxed by a learned potential and then loosely by DFT, which in a few left the potential's cell as it was.", "In our tests the cohesive energies of 22 transition metals missed by 0.4 eV per atom on average, and a compound carries its elements' errors in proportion.", "The states at the Fermi level are averaged over about 0.1 eV.", "The formation energy is relative to hcp Y (ferromagnetic in r²SCAN, unlike the real metal; the moments lower that metal by about 40 meV per Y atom), hcp Sc (ferromagnetic in r²SCAN, unlike the real metal; the moments lower that metal by about 40 meV per Sc atom) and α-Ga.", "Our list of phases has no other structure of this formula, so none was compared."], "caution": "Some of these results are doubtful; see the notes after them.", "values": {"formation_energy_eV_per_atom": -0.659, "energy_above_hull_meV_per_atom": 40, "cohesive_energy_eV_per_atom": 3.91, "band_gap_eV": 0.0, "states_at_fermi_level_per_eV_per_atom": 0.4, "unenhanced_sommerfeld_coefficient_mJ_per_K2_per_mol_of_atoms": 0.93, "density_g_per_cm3": 5.8, "volume_Å3_per_atom": 19.71, "magnetic_order": "none", "dimensions_of_bonding": 3, "is_polar": false, "nearest_neighbours_Å": {"Ga–Ga": 2.39, "Sc–Ga": 3.08, "Y–Ga": 3.09}, "neighbours": {"Y": "12 Ga (4 at 3.09 and 8 at 3.14 Å)", "Sc": "12 Ga (8 at 3.08 and 4 at 3.15 Å)", "Ga": "3 Ga at 2.39 Å, 3 Sc (2 at 3.08 and 1 at 3.15 Å) and 3 Y (1 at 3.09 and 2 at 3.14 Å)"}, "shortest_distances_of_other_pairs_Å": {"Y–Sc": 3.99}, "lowest_mixture_of_other_formulas": [{"formula": "ScGa2", "space_group": "Imma", "share_of_atoms": 0.5, "formation_energy_eV_per_atom": -0.624, "structure_is_from": "the Materials Project"}, {"formula": "YGa2", "space_group": "P6/mmm", "share_of_atoms": 0.5, "formation_energy_eV_per_atom": -0.773, "structure_is_from": "the Materials Project"}], "energy_above_that_mixture_meV_per_atom": 40}, "structure": {"cell": {"a": 4.13, "b": 7.971, "c": 7.186}, "sites": [["Y", "2a", 0, 0, 0], ["Sc", "2d", 0.5, 0, 0.5], ["Ga", "8l", 0, 0.2437, 0.3339]], "relaxed_in": "r²SCAN", "before_relaxation": {"source": "a calculated one from the Alexandria database", "space_group": "Immm", "cell": {"a": 4.344, "b": 6.998, "c": 7.581}, "sites": [["Y", "2a", 0, 0, 0], ["Sc", "2d", 0.5, 0, 0.5], ["Ga", "8l", 0, 0.2351, 0.3343]]}}, "notes_on_the_results": {"notes": ["DFT reaches this structure both by itself and after a learned potential has taken the relaxation's first steps. No distortion of lower symmetry was looked for, except any that an order of spins or orbitals brings, so the crystal may be unstable against one.", "The crystal's relaxation moved far from the starting structure.", "No lower state came from starting with parallel or opposed spins."]}, "run_times": {"relaxation_and_ground_state": ["The learned potential PET-MAD, first guess at the structure, which DFT may not use (6 atoms): 9 s on 4 vCPUs (Intel Xeon).", "r²SCAN single point, 10 runs: from 7 s (6 atoms, 288 k-points, light settings) to 25 s (12 atoms, 144 k-points, spin-polarised, light settings) on 4 vCPUs (AMD EPYC), summing to 2.0 min.", "r²SCAN single point, 3 runs (12 atoms, spin-polarised, light settings): from 5 s (160 k-points) to 12 s (180 k-points) on 16 vCPUs (AMD EPYC), summing to 28 s.", "r²SCAN relaxation, 3 runs (6 atoms): from 8 s (144 k-points, 3 steps) to 24 s (375 k-points, 7 steps) on 4 vCPUs (AMD EPYC), summing to 46 s.", "r²SCAN relaxation (6 atoms, 768 k-points, 5 steps): 12 s on 16 vCPUs (AMD EPYC).", "r²SCAN single point with band energies (6 atoms, 360 k-points, bands at 378 k-points): 8 s on 16 vCPUs (AMD EPYC).", "Together these used 25 vCPU-minutes."]}}